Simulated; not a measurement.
{"step": "AlCl4* → AlCl3* + Cl*", "face": "RuAl(110)", "about": "Part of a network of reactions for the thermal atomic layer deposition of RuAl on itself. The slab was cut from the crystal at rev-vdW-DF2's lattice (a = 2.993 Å), and is 6.3 Å thick, with its lowest 50% of atoms held and Al and Ru outermost. In rev-vdW-DF2 its surface energy is 42% above that of the lowest face that was tried, (100), at chemical potentials midway between those of the film's equilibria with its two neighbouring solids. In rev-vdW-DF2's tests of this slab with Cl, CO and an adatom, a finer k-mesh than the energies' moved an energy of adsorption by up to 0.007 eV (0.4%), a wider cell (where the site was the same) by 0.01 eV (0.6%), and more held layers by 0.05 eV (2.7%), where the percentages are of those energies' mean size. The clean slab has no moment in rev-vdW-DF2, but r²SCAN+rVV10 has a magnetic state that is 1 meV an atom lower, which isn't used.", "method": "Plane-wave PAW DFT in our DFT code. rev-vdW-DF2 made the structures and vibrations, from starts that learned potentials proposed, and r²SCAN+rVV10, optB88-vdW and RPBE are single points on those structures. optB88-vdW is close kin to rev-vdW-DF2, so their agreement shows little, and RPBE has no dispersion, so it binds large fragments too weakly. A star marks what is adsorbed. Each fragment is alone in its cell on a clean face, where a film that grows is crowded and rough. Energies are electronic, with no zero-point energy unless they say so. The slab is Al32Ru32, with its lowest 32 atoms held, in a cell of 1.01 nm² by 25 Å, with a dipole correction. Its k-mesh is 2×2 shifted for structures and 3×3 for energies, which are extrapolated from a Gaussian smearing of 0.2 eV. Each energy had a search for lower electronic states. rev-vdW-DF2's also tested for a magnet, and the other methods have spin only where it found one. Wavenumbers are with the slab held still, so by the reduced mass the stretch of a bond to one of its atoms is too low, by up to about half where that atom is much the lighter. Reactants and products are each at their lowest found, and apart, from runs that aren't among those timed here. For a metal complex that any cycle doses, a whole silane, H2, O2, O3 and N2O, that is only among the forms in which it lands from the gas. Atoms count as bonded within 1.22 times the sum of their covalent radii plus 0.1 Å, and hollows of different stacking aren't told apart.", "search": "The learned potential PET-MAD began 18 scans and 40 guesses with the bonds half made, and refined the lowest, which it also tried at 24 other places. Another learned potential climbed from 32 copies of the lowest tops. DFT tried 3 of the lowest paths, and a lower one may exist. Moves between sites and conformers are taken to be faster than the step. One calculator jumped between all these structures, which is the likely cause of any warning on its trajectory's energy.", "known_errors": ["Against 15 barriers of small molecules on Ru, Rh, Ir and NiAl, derived from measurements (three are those of functionals that match molecular beams, one of them RPBE), the mean absolute error was 0.41 eV (46% of the mean size) in rev-vdW-DF2, 0.50 (55%) in r²SCAN+rVV10, 0.35 (39%) in optB88-vdW and 0.16 (18%) in RPBE. On average rev-vdW-DF2 put the 7 from the gas 0.56 eV (77%) too low, the 5 splittings on the surface 0.29 eV (31%) too low and the 3 recombinations 0.28 eV (22%) too high. In rev-vdW-DF2, 29 differences between them of over 0.2 eV (0.87 on average) were 58% off, and 86% had the right sign. So rev-vdW-DF2 missed our pass mark (0.2 eV and 25%, with differences under 50% off and 85% right in sign). RPBE met it. Trends between faces are barely tested. No measured case had a halogen, a precursor or a large ligand, or was on Mo or a silicide.", "In all 26 whole reactions that were checked against tabulated enthalpies (of metal halides, carbonyls and RuO₄), all four methods put the way from the gaseous precursor to the film too far uphill, by a mean 1.6 to 1.9 eV a molecule (47% to 57% of the mean size). Their spread doesn't show this error, and how it's shared among the steps is unknown.", "A random 162 steps were searched again on PET-MAD alone, about three times as hard and from another seed. In rev-vdW-DF2 its top was over 0.1 eV lower (about 14% of a typical barrier) in 24, and that much higher in 11. Only 10 of the lower ones were converged saddles that lead to the products, and those were at most 0.5 eV lower.", "As a test of the program alone, VASP made r²SCAN+rVV10 single points on the same structures for 1099 steps of smaller fragments without spin. Its barriers differed from our DFT code's by a mean 0.004 eV (0.6% of their mean size), and by at most 0.03."], "outcome": "The top is a saddle that was converged on DFT's forces, with a negative curvature along its mode. DFT relaxations from its two sides gave the structures before and after it. Those could stop at 0.05 eV/Å, so either may be a shelf and no true minimum.", "top_above_the_reactants_eV": {"rev-vdW-DF2": 0.21, "r²SCAN+rVV10": 0.19, "optB88-vdW": 0.29, "RPBE": 0.31, "range": "0.12 eV, 48% of their mean size (0.10 eV without RPBE)"}, "reaction_energy_eV": {"rev-vdW-DF2": -0.57, "r²SCAN+rVV10": -0.67, "optB88-vdW": -0.45, "RPBE": -0.41, "range": "0.26 eV, 50% of their mean size (0.22 eV without RPBE)", "signs": "agree"}, "rates": {"about": "By transition-state theory, at kT/h over the highest in free energy of the top and the two sides, with no tunnelling, diffusion or count of equivalent paths. Where two fragments meet, a constant is per site, and is to be multiplied by both coverages. The adsorbate's atoms vibrate harmonically on a rigid slab, with imaginary modes and those under 50 cm⁻¹ raised to that, which understates the entropy of what is loosely bound.", "°C": [200, 300, 400], "forward": {"rev-vdW-DF2_zero_point_change_to_the_top_eV": -0.01, "rev-vdW-DF2_prefactor_over_the_top_at_300_°C_per_s": "1.8e+12", "log10_rate_constant_per_s": {"rev-vdW-DF2": [10.2, 10.5, 10.8], "r²SCAN+rVV10": [10.3, 10.7, 10.9], "optB88-vdW": [9.3, 9.8, 10.2], "RPBE": [9.0, 9.6, 10.0], "range": [1.3, 1.1, 0.9], "range_without_RPBE": [1.0, 0.9, 0.7]}}, "backward": {"rev-vdW-DF2_zero_point_change_to_the_top_eV": 0.0, "rev-vdW-DF2_prefactor_over_the_top_at_300_°C_per_s": "2.3e+12", "log10_rate_constant_per_s": {"rev-vdW-DF2": [4.1, 5.5, 6.6], "r²SCAN+rVV10": [3.2, 4.8, 5.9], "optB88-vdW": [4.4, 5.8, 6.8], "RPBE": [4.7, 6.0, 7.0], "range": [1.5, 1.2, 1.1], "range_without_RPBE": [1.2, 1.0, 0.9]}}}, "in_rev-vdW-DF2": {"apart": {"AlCl4*": "Cl to 1 Ru (×2); Cl to 1 Al", "AlCl3*": "Al to 1 Al and 2 Ru; Cl to 1 Ru (×2)", "Cl*": "Cl to 1 Al and 2 Ru"}, "along_the_path": {"before": {"eV_against_the_top_on_the_structures_mesh": -0.19, "parting_Al1–Cl3_Å": 2.22, "bonded": "Cl to 1 Ru (×2); Cl to 1 Al"}, "top": {"eV_against_the_top_on_the_structures_mesh": 0.0, "parting_Al1–Cl3_Å": 2.43, "bonded": "Al to 1 Al; Cl to 1 Ru (×2); Cl to 1 Al and 2 Ru"}, "after": {"eV_against_the_top_on_the_structures_mesh": -0.54, "parting_Al1–Cl3_Å": 3.15, "bonded": "Al to 1 Al and 2 Ru; Cl to 1 Ru; Cl to 1 Al and 2 Ru; Cl to 1 Al and 1 Ru"}}, "at_the_top": {"bonds_to_the_slab_Å": {"Al1–Al(s)": [3.06], "Cl2–Ru(s)": [2.51], "Cl3–Al(s)": [2.61], "Cl3–Ru(s)": [2.61, 2.63], "Cl5–Ru(s)": [2.5]}, "own_bonds_Å": {"Al1–Cl2": 2.19, "Al1–Cl3": 2.43, "Al1–Cl4": 2.12, "Al1–Cl5": 2.2}, "bader_charge_e": -0.66, "bader_charges_e": {"Al1": 2.29, "Cl2": -0.72, "Cl3": -0.73, "Cl4": -0.78, "Cl5": -0.73}, "work_function_eV": {"clean": 4.91, "with_it": 5.54}, "d_band_centre_of_the_bonded_atoms_when_clean_eV": -0.83, "largest_move_of_a_slab_atom_Å": 0.17, "wavenumbers_cm-1": "81i 35 52 55 81 93 123 129 184 195 208 232 353 440 491", "structure_Å": "Al1 0.00 0.00 2.79; Cl2 -1.92 -1.04 2.58; Cl3 1.76 -1.50 2.05; Cl4 0.60 -0.21 4.81; Cl5 -0.16 2.18 2.58; Al(s) 0.61 -0.67 -0.14; Ru(s) -1.95 -0.80 0.08; Ru(s) 3.27 -0.80 0.02; Ru(s) 1.60 -3.14 0.02; Ru(s) -0.11 1.76 0.11"}}, "run_times": ["a search for a fragment's poses with the learned potential PET-MAD (69 atoms): 733 s on 16 vCPUs (Intel Xeon).", "a search for a step's saddles with the learned potential PET-MAD (69 atoms): 712 s on 16 vCPUs (AMD EPYC).", "rev-vdW-DF2 search for a saddle and its ends in our DFT code, with the learned potential PET-MAD choosing the steps, 2 runs (69 atoms): 252 to 767 s each on 16 vCPUs (AMD EPYC).", "rev-vdW-DF2 relaxation of a slab in our DFT code (64 atoms): 22 s on 16 vCPUs (AMD EPYC).", "rev-vdW-DF2 single point on a slab in our DFT code, with a search for lower electronic states, 3 runs (64 to 69 atoms): 15 to 615 s each on 16 vCPUs (AMD EPYC, Intel Xeon).", "r²SCAN+rVV10 single point on a slab in our DFT code, with a search for lower electronic states, 2 runs (64 to 69 atoms): 120 to 202 s each on 16 vCPUs (AMD EPYC, Intel Xeon).", "optB88-vdW single point on a slab in our DFT code, with a search for lower electronic states, 2 runs (64 to 69 atoms): 29 to 32 s each on 16 vCPUs (AMD EPYC).", "RPBE single point on a slab in our DFT code, with a search for lower electronic states, 2 runs (64 to 69 atoms): 24 to 35 s each on 16 vCPUs (AMD EPYC, Intel Xeon).", "searches for saddles and their ends with a learned potential, and not DFT (69 atoms): 19 s on one shared H100.", "rev-vdW-DF2 force constants of an adsorbate by finite differences in our DFT code (69 atoms): 330 s on 16 vCPUs (Intel Xeon)."]}